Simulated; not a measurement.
{"formula": "Cs3LaPm2S6", "space_group": "C2/m", "property": "effective masses", "method": {"name": "r²SCAN+rVV10 without spin–orbit coupling or phonons, as the bare bands' conductivity masses, averaged over each edge's carriers at 300 K", "program": "Our DFT code and BoltzTraP2 26.3.1", "known_error": "We have no test with 4f electrons in the core, and in our tests against HSE06 with spin–orbit coupling, r²SCAN's mean masses were 8% off for the electrons of 12 semiconductors and 13% off for the holes of nine, which were mostly too light."}, "notes": ["A carrier's mass is the harmonic mean over directions.", "The distance to the next band is the least at one k-point, among the states within 0.1 eV of the edge.", "Real 4f levels, which are left out, can lie within the gap, and then take the place of a band edge.", "Coordinates of k are in the reciprocal axes of the conventional cell.", "The remaining notes are on the crystal's structure and ground state.", "Pm is calculated as trivalent, with its 4f electrons held in the core, so their moment and levels are left out. Its PAW file is pslibrary's, regenerated with an added f projector that was set by agreement with VASP.", "The gap in r²SCAN+rVV10 is usually too narrow, but the 4f levels that are left out, above all Pr's and Tb's, can really lie inside a wide gap, and make the real one narrower still."], "caution": "Some of these results are doubtful; see the notes after them.", "structure": {"cell": {"a": 7.309, "b": 12.659, "c": 8.404, "beta": 106.85}, "sites": [["Cs", "2a", 0, 0, 0], ["Cs", "4g", 0, 0.3341, 0], ["La", "2d", 0, 0.5, 0.5], ["Pm", "4h", 0, 0.1667, 0.5], ["S", "4i", 0.2234, 0, 0.6878], ["S", "8j", 0.2324, 0.3304, 0.6882]], "relaxed_in": "r²SCAN+rVV10", "starting_structure": "a calculated one from the Alexandria database"}, "values": {"electron_mass_mₑ": 0.53, "electron_masses_by_direction_mₑ": {"at 2° from the normal to the ab plane": 0.6, "across that direction": 0.5}, "electron_density_of_states_mass_mₑ": 1.2, "effective_density_of_conduction_states_at_300_K_per_cm3": 3.5e+19, "conduction_bottom_at": "zone-boundary point k = (0, 1, 0)", "distance_to_the_next_conduction_band_eV": 0.46, "hole_mass_mₑ": 1.3, "hole_masses_by_direction_mₑ": {"along b": 0.94, "along a": 0.94, "normal to the ab plane": 3.7}, "hole_density_of_states_mass_mₑ": 2.3, "effective_density_of_valence_states_at_300_K_per_cm3": 9e+19, "valence_top_at": "Γ", "distance_to_the_next_valence_band_eV": 0.0}, "ground_state": {"method": "r²SCAN+rVV10", "program": "our DFT code", "energy_above_hull_meV_per_atom": 3, "magnetic_order_without_4f_moments": "none"}, "notes_on_the_results": {"notes": ["Two bands meet at the valence top, to within 5 meV.", "A check of the slopes at some points suggests that the interpolation makes the holes about 9% too heavy."]}, "run_times": {"this_property": ["Our DFT code, r²SCAN+rVV10 single point with band energies, 6 runs (12 atoms, 24 k-points): from 13 s (bands at 55 k-points) to 31 s (bands at 320 k-points) on 16 vCPUs (Intel Xeon), summing to 2.2 min.", "BoltzTraP2, band interpolation and Boltzmann transport (12 atoms, 9 bands, 654 irreducible k-points): 38 s on 4 vCPUs (AMD EPYC).", "Together these used 37 vCPU-minutes."]}}